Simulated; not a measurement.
{"formula": "Hf2ON2", "space_group": "P1", "property": "relaxed structure and formation energy", "method": {"name": "r²SCAN", "program": "dft", "known_error": "On compounds other than oxides and halides in our tests, it missed measured formation enthalpies by 0.06 eV per atom and volumes by 1.6% on average. Its competing phases and elements may have used any of our builds. Put on one zero, their energies agreed within 0.13 meV per atom in nine of ten, but about one magnetic run in fifty ended in another state."}, "notes": ["A learned potential took the relaxation's first steps, and DFT finished it. No distortion of lower symmetry was looked for, except any that an order of spins or orbitals brings, so the crystal may be unstable against one.", "The values with spin–orbit coupling rest on a further run, with no atom moved. All the others leave it out.", "The hull is built from a list of measured and predicted phases of these elements, in the same method. Most of those were relaxed by a learned potential and then loosely by DFT, which in a few left the potential's cell as it was.", "In our tests the cohesive energies of 22 transition metals missed by 0.4 eV per atom on average, and a compound carries its elements' errors in proportion.", "A label such as Hf1 counts that element's sites, in the structure's order.", "The formation energy is relative to hcp Hf, O₂ molecules and N₂ molecules.", "The gap in r²SCAN is typically 20 to 30% too narrow, by our tests."], "values": {"formation_energy_eV_per_atom": -2.465, "energy_above_hull_meV_per_atom": 5, "cohesive_energy_eV_per_atom": 7.49, "band_gap_eV": 2.44, "gap_is_direct": false, "least_direct_gap_eV": 2.47, "density_g_per_cm3": 10.49, "volume_Å3_per_atom": 12.69, "magnetic_order": "none", "formation_energy_with_spin_orbit_eV_per_atom": -2.461, "band_gap_with_spin_orbit_eV": 2.42, "least_direct_gap_with_spin_orbit_eV": 2.46, "dimensions_of_bonding": 3, "is_polar": true, "nearest_neighbours_Å": {"Hf–N": 2.06, "Hf–O": 2.08}, "neighbours": {"Hf1": "6 N at 2.13 to 2.28 Å", "Hf2, Hf5, Hf9 and Hf14": "4 N at 2.07 to 2.20 Å and 2 O at 2.23 to 2.35 Å", "Hf3 and Hf8": "4 N at 2.11 to 2.21 Å and 2 O at 2.13 to 2.29 Å", "Hf4, Hf11, Hf13 and Hf15": "5 N at 2.10 to 2.23 Å and 1 O at 2.24 to 2.36 Å", "Hf6, Hf7, Hf12 and Hf16": "3 N at 2.07 to 2.20 Å and 3 O at 2.14 to 2.23 Å", "Hf10": "2 N at 2.06 and 2.12 Å and 4 O (1 at 2.08, 1 at 2.15 and 2 at 2.20 Å)", "O1, O2, O3, O4, O5, O6, O7 and O8": "4 Hf at 2.08 to 2.36 Å", "N1, N2, N3, N4, N5, N6, N7, N8, N9, N10, N11, N12, N13, N14, N15 and N16": "4 Hf at 2.06 to 2.28 Å"}, "shortest_distances_of_other_pairs_Å": {"Hf–Hf": 3.18}, "lowest_mixture_of_other_formulas": [{"formula": "Hf3O3N2", "space_group": "Cmc2_1", "share_of_atoms": 0.533, "formation_energy_eV_per_atom": -2.988, "structure_is_from": "our own calculations"}, {"formula": "Hf3N4", "space_group": "Pnma", "share_of_atoms": 0.467, "formation_energy_eV_per_atom": -1.873, "structure_is_from": "the Materials Project"}], "energy_above_that_mixture_meV_per_atom": 2}, "structure": {"cell": {"a": 8.696, "b": 8.695, "c": 8.701, "alpha": 109.56, "beta": 109.46, "gamma": 109.19}, "sites": [["Hf", "1a", 0, 0, 0], ["Hf", "1a", 0.0008, 0.4914, 0.4952], ["Hf", "1a", 0.0352, 0.7178, 0.2489], ["Hf", "1a", 0.2148, 0.1774, 0.4605], ["Hf", "1a", 0.245, 0.4578, 0.2204], ["Hf", "1a", 0.2533, 0.9574, 0.7152], ["Hf", "1a", 0.2864, 0.7607, 0.9667], ["Hf", "1a", 0.4645, 0.2104, 0.1856], ["Hf", "1a", 0.5008, 0.9369, 0.4367], ["Hf", "1a", 0.5074, 0.4354, 0.9271], ["Hf", "1a", 0.5362, 0.7186, 0.7429], ["Hf", "1a", 0.7152, 0.6783, 0.473], ["Hf", "1a", 0.74, 0.4653, 0.7131], ["Hf", "1a", 0.7601, 0.9779, 0.215], ["Hf", "1a", 0.7947, 0.2529, 0.9665], ["Hf", "1a", 0.9599, 0.2149, 0.6832], ["O", "1a", 0.0276, 0.5007, 0.771], ["O", "1a", 0.2183, 0.2021, 0.7306], ["O", "1a", 0.2302, 0.6878, 0.1609], ["O", "1a", 0.4872, 0.4762, 0.1755], ["O", "1a", 0.5146, 0.6919, 0.9967], ["O", "1a", 0.5175, 0.1945, 0.9502], ["O", "1a", 0.7722, 0.9303, 0.4576], ["O", "1a", 0.9795, 0.7493, 0.4805], ["N", "1a", 0.0168, 0.4604, 0.2546], ["N", "1a", 0.029, 0.2323, 0.9449], ["N", "1a", 0.2064, 0.9539, 0.9406], ["N", "1a", 0.269, 0.2428, 0.2661], ["N", "1a", 0.282, 0.7242, 0.7058], ["N", "1a", 0.2946, 0.9729, 0.4887], ["N", "1a", 0.4765, 0.4342, 0.6744], ["N", "1a", 0.4808, 0.7059, 0.4833], ["N", "1a", 0.5206, 0.0052, 0.2272], ["N", "1a", 0.7093, 0.1929, 0.6785], ["N", "1a", 0.7215, 0.4238, 0.4407], ["N", "1a", 0.7319, 0.0024, 0.9775], ["N", "1a", 0.7804, 0.51, 0.989], ["N", "1a", 0.7987, 0.7389, 0.7478], ["N", "1a", 0.9749, 0.919, 0.2021], ["N", "1a", 0.9899, 0.238, 0.4498]], "relaxed_in": "r²SCAN", "before_relaxation": {"source": "a calculated one from the Materials Project", "space_group": "P1", "cell": {"a": 8.665, "b": 8.665, "c": 8.671, "alpha": 109.55, "beta": 109.45, "gamma": 109.21}, "sites": [["Hf", "1a", 0, 0, 0], ["Hf", "1a", 0.0009, 0.4915, 0.4953], ["Hf", "1a", 0.0356, 0.7174, 0.2491], ["Hf", "1a", 0.2146, 0.1769, 0.4602], ["Hf", "1a", 0.2451, 0.4577, 0.2197], ["Hf", "1a", 0.2529, 0.9572, 0.7149], ["Hf", "1a", 0.2866, 0.7603, 0.9663], ["Hf", "1a", 0.4643, 0.21, 0.1849], ["Hf", "1a", 0.5007, 0.9361, 0.436], ["Hf", "1a", 0.5072, 0.4347, 0.9265], ["Hf", "1a", 0.5364, 0.7183, 0.7429], ["Hf", "1a", 0.715, 0.6777, 0.4724], ["Hf", "1a", 0.7404, 0.4652, 0.713], ["Hf", "1a", 0.7599, 0.9771, 0.2147], ["Hf", "1a", 0.7946, 0.2527, 0.9661], ["Hf", "1a", 0.9597, 0.2145, 0.6824], ["O", "1a", 0.0277, 0.5005, 0.7704], ["O", "1a", 0.218, 0.2016, 0.7298], ["O", "1a", 0.2308, 0.6878, 0.161], ["O", "1a", 0.4871, 0.4754, 0.1748], ["O", "1a", 0.5145, 0.6912, 0.9958], ["O", "1a", 0.5172, 0.1941, 0.9493], ["O", "1a", 0.7715, 0.9297, 0.457], ["O", "1a", 0.9795, 0.7486, 0.4804], ["N", "1a", 0.017, 0.4602, 0.2544], ["N", "1a", 0.0288, 0.2321, 0.9443], ["N", "1a", 0.2065, 0.9539, 0.9404], ["N", "1a", 0.2687, 0.2424, 0.2655], ["N", "1a", 0.2822, 0.7243, 0.7058], ["N", "1a", 0.2945, 0.9723, 0.4885], ["N", "1a", 0.4766, 0.4336, 0.674], ["N", "1a", 0.4807, 0.7052, 0.4828], ["N", "1a", 0.5207, 0.0047, 0.2266], ["N", "1a", 0.7091, 0.1927, 0.6779], ["N", "1a", 0.7212, 0.4234, 0.4405], ["N", "1a", 0.7321, 0.0022, 0.9775], ["N", "1a", 0.7806, 0.5097, 0.9888], ["N", "1a", 0.7987, 0.7387, 0.7476], ["N", "1a", 0.9751, 0.9186, 0.2021], ["N", "1a", 0.9895, 0.2374, 0.4493]]}}, "notes_on_the_results": {"notes": ["Through its 0 to 4 O and 2 to 6 N, each Hf shares edges with 6 Hf, and corners with 6 Hf (Hf–N/O–Hf 119 to 132°).", "The crystal lies 5 meV per atom above another structure of this formula, one from the Materials Project in space group P1 too but with its atoms arranged differently. That structure has a formation energy of −2.470 eV per atom and 12.7 Å³ per atom, and is listed with 40 atoms in its primitive cell. On its own mesh of k-points, that structure's gap is 2.4 eV in r²SCAN.", "No moments survive from a start with parallel spins.", "The band gap is indirect, from a point near k = (0.25, 0.24, −0.23) to Γ. The least direct gap lies at Γ. Here k is in the reciprocal axes of the conventional cell."]}, "run_times": {"relaxation_and_ground_state": ["The learned potential PET-MAD, first guess at the structure, which DFT may not use (40 atoms): 21 s on 4 vCPUs (AMD EPYC).", "r²SCAN single point, 3 runs (40 atoms): from 20 s (18 k-points) to 99 s (3×3×3 k-mesh, spin-polarised) on 16 vCPUs, summing to 3.2 min.", "r²SCAN relaxation (40 atoms, 3×3×3 k-mesh, 6 steps): 44 s on 16 vCPUs (AMD EPYC).", "r²SCAN single point with band energies, 2 runs (40 atoms, 3×3×3 k-mesh): 34 s (bands at 22 k-points) and 89 s (bands at 120 k-points) on 16 vCPUs (AMD EPYC).", "r²SCAN+SOC single point with band energies (40 atoms, 18 k-points, bands at 13 k-points): 2.2 min on 16 vCPUs (Intel Xeon).", "Together these used 2.2 vCPU-hours."]}}